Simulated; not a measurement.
{"title": "Electromigration barriers: the Si adatom on Pd2Si(10-11)", "crystal": {"formula": "Pd2Si", "structure": "Fe2P type", "space group": "P-62m (189)", "r²SCAN conventional cell's edges in Å, and its angles": [6.471, 6.471, 3.501, 90.0, 90.0, 120.0]}, "face": "An ideal cut, bare and relaxed, with no search for a reconstruction or segregation. It has Pd outermost. Of this plane's 8 ideal cuts it's the lowest in r²SCAN, at the exact composition. Those cuts are all between whole layers. A face with only part of its top layer wasn't among them, and can be lower.", "method": "Plane-wave PAW DFT, in a periodic slab of 87 atoms, 9.0 Å thick, with its lowest layers held, about 15 Å of vacuum and a dipole correction, at the perfect crystal's lattice at 0 K, with no spin–orbit coupling or zero-point energy. The learned potential PET-MAD proposed the starting structures, and gives none of the values. Structures and vibrations are r²SCAN's, without spin, with 0.25 eV of Gaussian smearing and k-points about 0.24 Å⁻¹ apart. Energies are single points on an interpolated mesh that is twice as fine, extrapolated from 0.15 eV of smearing to none, each with a search for lower electronic and magnetic states at 0.27 Å⁻¹. PBEsol and RPBE take those structures, scaled to their own volumes of the crystal. The smooth cutoff's middle is 390 eV in r²SCAN and 360 eV in the others. The vibrations of form 2 were run separately, in 8 minutes on an H100, and aren't among its listed runs.", "lab_check": "This method missed its lab check. The main method differed from 11 measured barriers of a metal's own adatom, on faces of Al, Cu, Ir, Rh and W, by 22% on average (9 too high), and gave no value for 1 more. Our limit for passing is 20%. Vacancies, formation energies and compounds' faces are unchecked.", "our_tests": "In r²SCAN, on pure metals, larger slabs moved 47 defects' easiest barriers on average by 5% of their mean size (0.29 eV at most, and 8 by over 10%), their formation energies by 10% (0.22 eV, and 22), and 39 activation energies by 4% (0.28 eV, and 7). Denser k-points moved barriers and activation energies by under 1% on average, and δD's prefactor by up to twofold. Compounds' faces weren't tested so. A search can miss a lower form or route. ", "about": "As this defect travels it carries 1 Si atom with it. A migration barrier is the highest saddle of the lowest route found on which the defect advances without end, over the lowest form that has the same atoms, which needn't lie on that route. How much it carries depends on its number too, so the activation energy adds its formation energy, with atoms taken from or given to the bulk. That is an effective energy at 300 °C, with the chemical potentials that the bulk's single defects set at the exact composition. δD is its number per area in equilibrium, with its vibrations' entropy, times its diffusion coefficient and an atom's volume, on a terrace with no steps or thermal expansion. Neither δD nor the activation energy is given where it forms for under 0.15 eV in this slab, since a face with so cheap a defect wouldn't stay as it was cut. Rates are from classical harmonic transition-state theory, with the forms in equilibrium with each other, and are poor for barriers under about 0.15 eV. All methods use r²SCAN's vibrations of all the free atoms, in which any mode under 0.4 THz counts as that, but for a saddle's unstable one. Diffusion is that of a walk on the listed hops. A hop with no prefactor of its own takes that of r²SCAN's limiting one, and a form with no vibrations of its own takes the entropy of r²SCAN's lowest. The walk's count of parallel paths can be threefold off. The temperatures stand for a working chip, an accelerated test and the hottest step in making its wiring, at zero pressure. The current's force isn't calculated here. Lengths are in Å, volumes in Å³, charges in e and moments in μB. Directions have three indices. Bader charges are rough, and are left out where the program found their basins unstable.", "search": {"about": "The potential tried the extra atom's hops, alone and in exchange with a neighbour. The defect could have at most two further misplaced atoms or empty sites, within about 5 Å, and no deeper than 1.6 Å. That width left out its displaced neighbours. It sought no saddle over 7 eV. r²SCAN screened the likely hops by single points, and refined the lowest routes by climbing-image elastic bands.", "on the potential": {"forms": 15, "elastic bands": 89}, "in r²SCAN": {"single points": 23, "relaxations": 4, "elastic bands": 3}}, "effective formation energy of its lowest form, eV": {"PBEsol": 0.9}, "supercell": [[9.7071, 6.6082, 0.0], [-9.7071, 6.6082, 0.0], [0.0, 0.0, 24.0]], "top layers of the clean face, in r²SCAN": {"Si": {"mean Bader charge": 0.74}, "Pd": {"mean Bader charge": -0.46}}, "forms, with energies over each method's lowest": [{"form": 1, "energy, eV": {"r²SCAN": 0.0, "PBEsol": 0.0, "RPBE": 0.0}, "in r²SCAN": {"parts": [{"part": "Si adatom", "height over the top": 0.33, "straight beneath": "Pd, 8.0 down", "neighbours": {"Si": "1 at 2.45, 1 at 2.58, 1 at 2.70", "Pd": "1 at 2.56, 2 at 2.62"}, "Bader charge": 0.19}], "structure": {"elements, in order": "Si12Pd24Si19Pd33", "positions": [[-6.4714, 4.4824, 6.5], [3.2357, 7.9219, 8.4796], [0.0, 10.4338, 8.9745], [-6.4714, 6.3375, 9.4694], [6.4714, 4.4824, 6.5], [-3.2357, 7.9219, 8.4796], [3.2357, 3.8256, 8.9745], [6.4714, 6.3375, 9.4694], [0.0, 4.4824, 6.5], [0.0, 1.3137, 8.4796], [-3.2357, 3.8256, 8.9745], [0.0, 6.3375, 9.4694], [0.8564, 10.7643, 6.7039], [-1.2734, 6.7081, 7.1737], [-1.7129, 9.5063, 7.4898], [-4.5091, 5.6962, 7.8059], [0.8564, 8.2482, 8.2757], [2.5469, 10.4338, 8.9745], [0.8564, 12.6194, 9.6732], [-1.2734, 8.5631, 10.1431], [4.0921, 4.1561, 6.7039], [-7.7448, 6.7081, 7.1737], [1.5228, 2.8981, 7.4898], [-1.2734, 12.3044, 7.8059], [-5.615, 8.2482, 8.2757], [-3.9245, 10.4338, 8.9745], [4.0921, 6.0112, 9.6732], [1.9623, 1.9549, 10.1431], [-2.3793, 4.1561, 6.7039], [5.198, 6.7081, 7.1737], [4.7585, 9.5063, 7.4898], [1.9623, 5.6962, 7.8059], [-2.3793, 1.64, 8.2757], [-0.6888, 3.8256, 8.9745], [-2.3793, 6.0112, 9.6732], [5.198, 8.5631, 10.1431], [3.2268, 9.7414, 11.3404], [0.0013, 12.3358, 11.965], [0.0071, 8.1913, 12.5205], [3.3922, 7.656, 14.9733], [-0.0066, 9.6657, 14.9135], [-3.2359, 9.7608, 11.3683], [3.2175, 5.7277, 11.9626], [-6.4592, 8.1854, 12.4663], [6.4158, 5.0297, 14.3257], [-3.1923, 7.5518, 15.1327], [3.214, 3.1385, 14.9162], [-0.0188, 3.158, 11.3526], [-3.2504, 5.7506, 11.9062], [6.4996, 8.1802, 12.5088], [-0.0783, 5.0266, 14.2879], [0.1237, 0.9993, 14.9713], [-3.2861, 3.2503, 15.0854], [-6.5339, 5.053, 14.3971], [-4.4541, 5.5722, 15.8334], [-4.9437, 4.7653, 10.422], [1.9348, 7.5524, 10.8054], [0.856, 10.117, 11.3322], [-7.148, 5.7633, 11.9318], [-2.3953, 7.9038, 12.6546], [-1.3804, 10.5244, 13.0388], [1.5804, 6.7064, 13.5938], [2.1149, 9.4598, 13.8649], [0.7888, 11.8999, 14.3], [-0.7655, 7.4084, 14.9099], [4.1808, 9.8586, 15.6881], [-1.6954, 11.3761, 10.428], [-4.533, 7.5723, 10.7896], [4.0838, 3.5263, 11.3291], [5.8171, 5.7375, 11.9404], [0.8426, 1.3185, 12.6263], [1.8324, 3.9639, 13.0411], [-4.8925, 6.6537, 13.497], [-4.4337, 9.4342, 13.8546], [4.0483, 5.3354, 14.2954], [-7.1887, 7.4566, 14.859], [-2.28, 9.7499, 15.4871], [1.5317, 4.7585, 10.421], [-1.2957, 0.9538, 10.8125], [-2.3897, 3.5221, 11.3418], [-0.6543, 5.7537, 11.9346], [4.0913, 7.8715, 12.6017], [-4.6874, 3.8903, 13.029], [8.058, 6.635, 13.5681], [-1.2778, 2.758, 13.9028], [-2.4541, 5.2949, 14.163], [5.7682, 7.5628, 14.8596], [0.9526, 3.1808, 15.4755]]}}}, {"form": 2, "energy, eV": {"r²SCAN": 0.15, "PBEsol": 0.22, "RPBE": 0.11}, "in r²SCAN": {"parts": [{"part": "Si adatom", "height over the top": 0.5, "straight beneath": "no atom", "neighbours": {"Si": "1 at 2.35, 1 at 2.40", "Pd": "1 at 2.42, 1 at 2.75, 1 at 2.79"}}], "its vibrations' entropy over form 1's, in k": -0.6, "its share of these defects at 300 °C": 0.03}}, {"form": 3, "energy, eV": {"r²SCAN": 0.17, "PBEsol": 0.25, "RPBE": 0.15}, "in r²SCAN": {"parts": [{"part": "Si adatom", "straight beneath": "no atom", "neighbours": {"Si": "1 at 2.37, 1 at 2.46", "Pd": "1 at 2.42, 1 at 2.63, 1 at 2.77"}}]}}], "hops, with energies likewise": [{"hop": 1, "from form": 1, "to form": 2, "moves": ["Si goes 2.55 Å"], "saddle, eV": {"r²SCAN": 0.37, "PBEsol": 0.41, "RPBE": 0.3}}, {"hop": 2, "from form": 2, "to form": 3, "moves": ["Si goes 2.73 Å"], "saddle, eV": {"r²SCAN": 0.66, "PBEsol": 0.71, "RPBE": 0.58}, "r²SCAN Vineyard prefactor from form 1, THz": 14.0}, {"hop": 3, "from form": 3, "to form": 1, "moves": ["Si goes 3.61 Å"], "saddle, eV": {"r²SCAN": 0.68, "PBEsol": 0.72, "RPBE": 0.61}, "r²SCAN Vineyard prefactor from form 1, THz": 5.6}], "directions": {"along [010]": {"note": "In r²SCAN the lowest routes run no nearer than 64° to this direction, and count by their component. To go straight that way takes a higher hop.", "the hops in one period of r²SCAN's route, each in some orientation and sense": [3, 1, 2], "limiting hop": {"r²SCAN": 3, "PBEsol": 3, "RPBE": 3}, "migration barrier, eV": {"r²SCAN": 0.68, "PBEsol": 0.72, "RPBE": 0.61, "spread": "0.11 eV, or 16% of their mean size"}, "activation energy, with its formation, eV": {"r²SCAN": 1.45, "PBEsol": 1.62, "RPBE": 1.4, "spread": "0.22 eV, or 15% of their mean size"}, "rates": {"r²SCAN unstable mode, i THz": 1.3, "r²SCAN Vineyard prefactor from form 1, in the fixed cell, THz": 5.6, "log10 of the passages over one such saddle each way, per second, over the number of defects in the lowest form": {"100 °C": {"r²SCAN": 3.6, "PBEsol": 3.1, "RPBE": 4.5, "spread": 1.4}, "300 °C": {"r²SCAN": 6.8, "PBEsol": 6.5, "RPBE": 7.4, "spread": 0.9}, "400 °C": {"r²SCAN": 7.7, "PBEsol": 7.4, "RPBE": 8.2, "spread": 0.8}}}, "log10 of the defect's own diffusion coefficient at 300 °C, in cm²/s": {"r²SCAN": -8.3, "PBEsol": -8.7, "RPBE": -7.7}, "log10 of δD, in cm³/s": {"100 °C": {"r²SCAN": -30.8, "PBEsol": -32.4, "RPBE": -30.0, "spread": 2.4}, "300 °C": {"r²SCAN": -23.7, "PBEsol": -24.6, "RPBE": -23.2, "spread": 1.4}, "400 °C": {"r²SCAN": -21.8, "PBEsol": -22.5, "RPBE": -21.4, "spread": 1.1}}, "limiting saddle, in r²SCAN": {"moving atoms": [{"element": "Si", "off the straight line": 0.76, "neighbours": {"Si": "1 at 2.36", "Pd": "1 at 2.49, 1 at 2.51, 1 at 2.79"}, "Bader charge": 0.33}], "structure": {"elements, in order": "Si12Pd24Si19Pd33", "positions": [[-6.4714, 4.4824, 6.5], [3.2357, 7.9219, 8.4796], [0.0, 10.4338, 8.9745], [-6.4714, 6.3375, 9.4694], [6.4714, 4.4824, 6.5], [-3.2357, 7.9219, 8.4796], [3.2357, 3.8256, 8.9745], [6.4714, 6.3375, 9.4694], [0.0, 4.4824, 6.5], [0.0, 1.3137, 8.4796], [-3.2357, 3.8256, 8.9745], [0.0, 6.3375, 9.4694], [0.8564, 10.7643, 6.7039], [-1.2734, 6.7081, 7.1737], [-1.7129, 9.5063, 7.4898], [-4.5091, 5.6962, 7.8059], [0.8564, 8.2482, 8.2757], [2.5469, 10.4338, 8.9745], [0.8564, 12.6194, 9.6732], [-1.2734, 8.5631, 10.1431], [4.0921, 4.1561, 6.7039], [-7.7448, 6.7081, 7.1737], [1.5228, 2.8981, 7.4898], [-1.2734, 12.3044, 7.8059], [-5.615, 8.2482, 8.2757], [-3.9245, 10.4338, 8.9745], [4.0921, 6.0112, 9.6732], [1.9623, 1.9549, 10.1431], [-2.3793, 4.1561, 6.7039], [5.198, 6.7081, 7.1737], [4.7585, 9.5063, 7.4898], [1.9623, 5.6962, 7.8059], [-2.3793, 1.64, 8.2757], [-0.6888, 3.8256, 8.9745], [-2.3793, 6.0112, 9.6732], [5.198, 8.5631, 10.1431], [3.212, 9.7335, 11.312], [-0.0276, 12.3376, 11.9779], [0.0334, 8.1802, 12.512], [-6.529, 4.9422, 14.058], [3.3361, 7.6033, 14.9603], [-0.0461, 9.7948, 15.0961], [-3.2312, 9.7613, 11.3532], [3.2466, 5.7196, 11.9724], [-6.4673, 8.2083, 12.4766], [6.397, 5.071, 14.35], [-3.1029, 7.6292, 14.9575], [3.2369, 2.9838, 14.8765], [-0.0042, 3.1457, 11.3663], [-3.2412, 5.726, 11.9677], [6.4978, 8.1894, 12.5273], [-0.0759, 5.0074, 14.2974], [0.089, 1.0267, 15.0064], [-3.3281, 3.2171, 15.0789], [2.7012, 11.7725, 16.3623], [-4.943, 4.759, 10.4438], [1.9229, 7.5416, 10.8102], [0.8433, 10.1302, 11.3205], [-7.1649, 5.801, 11.8943], [-2.3725, 7.8944, 12.6174], [-1.4032, 10.5298, 13.07], [1.5845, 6.6114, 13.5691], [1.9185, 9.3347, 13.8573], [-0.7036, 7.5126, 14.861], [4.0555, 9.8395, 15.5668], [-1.7028, 11.3752, 10.4333], [-4.5058, 7.5654, 10.7865], [4.0981, 3.5229, 11.3007], [5.8094, 5.7703, 11.9518], [0.8467, 1.3008, 12.6781], [1.872, 3.9063, 13.0242], [-4.9206, 6.697, 13.5368], [-4.3814, 9.4469, 13.8022], [4.0264, 5.2775, 14.3216], [-7.2332, 7.3118, 15.0886], [-2.3148, 9.8037, 15.5493], [1.5352, 4.7593, 10.4281], [-1.2956, 0.9513, 10.822], [-2.3732, 3.5171, 11.3253], [-0.6607, 5.7582, 11.9361], [4.0663, 7.9154, 12.6069], [-4.5644, 3.8924, 13.0606], [8.0587, 6.6571, 13.6035], [-1.2916, 2.7985, 13.9269], [-2.4424, 5.3392, 14.2896], [5.7132, 7.5417, 14.8479], [0.9801, 3.1682, 15.4626], [0.7694, 11.8881, 14.3543]]}}}, "across [010]": {"note": "In r²SCAN the lowest routes run no nearer than 26° to this direction, and count by their component. To go straight that way takes a higher hop.", "the hops in one period of r²SCAN's route, each in some orientation and sense": [3, 1, 2], "limiting hop": {"r²SCAN": 3, "PBEsol": 3, "RPBE": 3}, "energies and rates": "the same as along [010]", "log10 of the defect's own diffusion coefficient at 300 °C, in cm²/s": {"r²SCAN": -7.7, "PBEsol": -8.0, "RPBE": -7.1}, "log10 of δD, in cm³/s": {"100 °C": {"r²SCAN": -30.2, "PBEsol": -31.7, "RPBE": -29.4, "spread": 2.3}, "300 °C": {"r²SCAN": -23.1, "PBEsol": -24.0, "RPBE": -22.6, "spread": 1.4}, "400 °C": {"r²SCAN": -21.2, "PBEsol": -21.9, "RPBE": -20.8, "spread": 1.1}}}}, "for reference, copper's adatom on (111), calculated alike": {"migration barrier, eV": {"r²SCAN": 0.05, "PBEsol": 0.05, "RPBE": 0.05}, "activation energy, with its formation, eV": {"r²SCAN": 0.94, "PBEsol": 0.99, "RPBE": 0.75}}, "doubts": ["Some of these results are doubtful; see the notes after them."], "notes_on_the_results": {"doubts": ["The crystal distorts easily: one vacancy or antisite can shift half of the bulk cell's atoms by about 0.08 Å or more, so its defects' energies and entropies may depend on the cell more than most crystals' do.", "The perfect crystal is close to unstable: its cell's softest vibration, of 0.4 THz, goes to 0.8i THz when its lengths grow by 1%. So its harmonic entropies and prefactors, and the numbers of defects and rates that rest on them, may be off tenfold or more."]}, "run_times": ["r²SCAN relaxation of the crystal, and its stresses in each functional, in the DFT code (9 atoms): 95 s on 16 vCPUs (AMD EPYC).", "r²SCAN relaxation of the clean face in the DFT code (29 atoms): 47 s on 16 vCPUs (AMD EPYC).", "r²SCAN relaxation (87 atoms): 47 s on 16 vCPUs (AMD EPYC).", "r²SCAN single point, with a search for lower electronic states, in the DFT code, 7 runs (87 to 88 atoms): 21 to 35 s each on one H100.", "PBEsol single point, with a search for lower electronic states, in the DFT code (87 atoms): 194 s on 16 vCPUs (Intel Xeon).", "RPBE single point, with a search for lower electronic states, in the DFT code, 7 runs (87 to 88 atoms): 15 to 19 s each on one H100.", "r²SCAN vibrations in the DFT code (87 atoms): 149 s on one H100.", "search for forms and paths on a learned potential (88 atoms): 897 s on 16 vCPUs (AMD EPYC).", "r²SCAN single points on proposed structures in the DFT code, 4 runs (88 atoms): 15 to 23 s each on one H100.", "r²SCAN relaxation, 4 runs (88 atoms): 10 s each on one H100.", "r²SCAN climbing-image elastic band in the DFT code, 3 runs (88 atoms): 29 to 33 s each on one H100.", "PBEsol single point, with a search for lower electronic states, in the DFT code, 6 runs (88 atoms): 15 s each on one H100.", "r²SCAN vibrations, for some of the atoms, in the DFT code, 12 runs (88 atoms): 113 to 127 s each on one H100."]}